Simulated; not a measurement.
{"material": "amorphous Sn₅₂Ge₃₀In₁₈ oxide", "nominal_atomic_percent": {"Ge": 10.31, "In": 6.19, "O": 65.64, "Sn": 17.87}, "how_its_cells_were_made": "The learned potential PET-MAD-S 1.6 cooled 6 melts of about 98 atoms (starting temperature 3400 to 4100 K) at 76 to 91 K/ps, with its pressure corrected to DFT's, to 45% of their starting temperature, and then to 300 K in a few ps. VASP, in r²SCAN+rVV10 without spin, then relaxed each glass's atoms and volume at 0 K. Springs kept the hot anions from pairing. So fast a quench leaves more disorder than a real glass has, and the composition may really crystallise or unmix.", "cell": "Number 4 of 6. One cell's values scatter about the glass's.", "atoms_in_the_cell": {"Ge": 10, "In": 6, "O": 63, "Sn": 17}, "structure": {"method": "A learned potential's quench, last relaxed in r²SCAN+rVV10 by our DFT code.", "cubic_cell_side_angstrom": 10.698, "positions_angstrom": {"Ge": [[6.01, 6.52, 5.18], [9.81, 3.2, 5.25], [0.06, 6.11, 6.16], [4.73, 2.39, 8.27], [2.62, 10.18, 4.6], [0.12, 9.76, 6.45], [5.18, 3.5, 4.87], [3.67, 4.21, 2.32], [8.12, 9.9, 7.85], [7.92, 1.48, 10.24]], "In": [[4.84, 8.67, 6.97], [0.38, 4.72, 8.86], [2.15, 10.23, 1.15], [8.53, 5.52, 3.36], [0.63, 5.56, 1.4], [5.48, 1.78, 1.61]], "O": [[5.76, 2.13, 5.74], [3.91, 3.33, 0.85], [4.76, 3.01, 3.2], [9.51, 4.06, 1.73], [4.47, 5.63, 2.8], [6.24, 7.04, 6.85], [6.53, 0.53, 0.1], [7.39, 7.13, 4.22], [8.45, 8.44, 8.67], [7.25, 2.86, 0.92], [10.39, 7.74, 5.58], [9.91, 6.19, 7.72], [0.51, 9.61, 2.22], [2.84, 1.16, 4.24], [1.97, 4.12, 2.82], [7.14, 5.9, 9.68], [7.3, 5.75, 1.61], [1.2, 4.09, 0.06], [7.66, 8.63, 1.17], [0.97, 2.98, 5.3], [4.13, 1.68, 9.76], [5.85, 8.5, 9.78], [4.73, 5.98, 10.44], [9.09, 0.94, 0.91], [4.22, 4.08, 8.18], [8.64, 3.09, 9.55], [0.84, 0.64, 6.88], [1.76, 7.05, 3.96], [9.73, 3.63, 7.01], [0.84, 9.84, 4.78], [5.33, 8.01, 2.1], [9.09, 9.95, 6.35], [3.47, 1.76, 7.15], [7.13, 1.18, 3.15], [3.06, 9.34, 3.13], [1.59, 3.06, 8.49], [6.6, 10.19, 6.99], [3.99, 7.03, 8.15], [1.49, 5.33, 6.85], [1.65, 1.58, 1.56], [0.81, 8.92, 7.84], [10.53, 8.94, 10.54], [8.6, 0.62, 8.82], [6.42, 2.01, 8.48], [8.47, 1.8, 5.98], [3.66, 4.16, 5.37], [3.18, 9.71, 6.16], [8.94, 9.36, 3.3], [6.76, 4.52, 7.31], [2.42, 6.73, 1.29], [10.19, 1.89, 3.7], [1.31, 6.63, 9.39], [10.07, 5.1, 4.88], [9.83, 5.84, 10.37], [4.2, 10.13, 8.37], [10.01, 6.8, 2.49], [4.22, 0.2, 1.28], [8.35, 3.55, 4.11], [3.17, 8.96, 10.56], [4.57, 7.46, 4.86], [1.75, 0.59, 9.87], [6.26, 4.87, 4.7], [6.03, 9.81, 4.45]], "Sn": [[6.98, 8.77, 3.1], [8.26, 4.68, 0.18], [4.87, 10.14, 10.25], [2.3, 2.47, 10.46], [3.1, 7.07, 10.04], [3.5, 7.35, 3.04], [0.16, 8.2, 3.66], [1.44, 2.27, 3.42], [8.65, 2.33, 2.47], [6.3, 7.14, 0.47], [2.38, 3.52, 6.71], [2.36, 0.12, 8.0], [5.55, 5.69, 8.39], [10.28, 7.69, 9.07], [9.42, 9.62, 1.28], [7.0, 0.66, 5.19], [7.93, 3.0, 7.57]]}}, "density": {"method": "The volume that VASP's r²SCAN+rVV10 gave after the learned potential's quench.", "known_error": "It was 4% from the measured density (root mean square) in 45 oxide glasses and dense films.", "g_per_cm3": 6.02}, "thermal_conductivity": {"method": "Calculated by the harmonic theory of Allen and Feldman, in r²SCAN+rVV10 without spin, by our plane-wave PAW DFT code. That relaxed the cell's atoms again at its volume, to 0.003 eV/Å, and found its force constants by perturbation theory, at 500 eV and Γ. They were interpolated to 4×4×4 wavevectors, with the long-ranged forces of the Born charges. A mode's diffusivity sums its couplings to the others by the heat flux, and we gave that sum's delta function a Gaussian's standard deviation of 1.1 meV, which is four spacings of the lower half of the modes. The modes have Bose–Einstein statistics, and the structure is frozen at every temperature. Anharmonicity, the long free paths of sound waves, any electrons' heat and a film's interfaces are left out.", "known_error": "It usually reads low, and it failed its check on films. For about 55 bulk oxide glasses at room temperature, it gave a median 0.8 of the measured value, and 0.65 to 1.1 for eight in ten. About a quarter of those were measured as diffusivities, which we multiplied by our own heat capacities. For 19 oxide and nitride films the median was 0.8 too, but that range was 0.5 to 1.6, and it predicted the changes between one laboratory's films no better than assuming none. In–Zn and In–Ga–Zn oxides read 0.45 to 0.75, and no oxide of Hf or Zr could be checked. Other temperatures are nearly unchecked, and the cold values can be much lower still, as Si₃N₄'s was at 100 K.", "at_300_k_w_per_m_k": 0.731, "along_x_y_and_z_at_300_k_w_per_m_k": [0.649, 0.756, 0.788], "by_temperature_w_per_m_k": {"100 K": 0.417, "150 K": 0.544, "200 K": 0.63, "250 K": 0.689, "300 K": 0.731, "400 K": 0.783, "500 K": 0.813, "600 K": 0.83}}, "dielectric_response": {"method": "Perturbation theory in r²SCAN+rVV10 by our DFT code, on a shifted 2×2×2 mesh, with the ions' part from the harmonic modes at Γ. One soft mode can dominate that part in a cell.", "known_error": "These weren't themselves checked against measurements. In 356 oxide cells both constants were a median 2% above those of a method in VASP, whose static constant erred by about 25% against measured oxides. That one was 1.6 to 1.8 times too high for five of nine films with much La or Zr, and only 0.4 to 0.6 of the four highest measured constants, those of Nb₂O₅, SrTa₂O₆, LaLuO₃ and a bismuth borate.", "electronic_dielectric_constant": 3.96, "static_dielectric_constant": 13.4, "mean_born_charges_e": {"Ge": 3.55, "In": 3.44, "O": -1.98, "Sn": 4.03}}, "run_times": ["r²SCAN+rVV10 relaxation, perturbation theory with a field and Allen–Feldman sums in our DFT code (96 atoms): 579 s on 16 vCPUs (AMD EPYC)."]}